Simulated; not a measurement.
{"formula": "Rb2Ti(PO4)2", "space_group": "P-3", "property": "spin–orbit splittings at the band edges", "method": {"name": "r²SCAN with spin–orbit coupling", "program": "dft", "known_error": "In our tests on 11 semiconductors with no atom heavier than tellurium, r²SCAN's split-off energies were typically 5% under the measured ones (in Carrier and Wei, arXiv:cond-mat/0403409), while its gaps are usually too narrow, and its spin splittings have had only one test against measurement (Sakano et al., arXiv:1205.3005)."}, "notes": ["The bands, and so the gap, were made self-consistent with spin–orbit coupling, with no atom moved.", "The crystal has an inversion, which with time reversal keeps every level twofold, so no band's spins are split.", "The remaining notes are on the crystal's structure and ground state.", "In a wide-gap oxide of Ti, V, Nb, Ta, Mo or W, the gap in r²SCAN is typically 0 to 15% below the measured edge of absorption, by our tests."], "structure": {"cell": {"a": 5.114, "c": 9.168}, "sites": [["Rb", "2d", "1/3", "2/3", 0.3479], ["Ti", "1a", 0, 0, 0], ["P", "2d", "1/3", "2/3", 0.8222], ["O", "2d", "1/3", "2/3", 0.6568], ["O", "6g", 0.0988, 0.3496, 0.8782]], "relaxed_in": "r²SCAN", "starting_structure": "a calculated one, made by putting other elements into a structure from the Materials Project or the Crystallography Open Database and relaxing it with the learned potential PET-OMat"}, "values": {"r²SCAN_gap_without_the_coupling_eV": 3.28, "r²SCAN_gap_with_the_coupling_eV": 3.27, "valence_top_at": "A", "conduction_bottom_at": "Γ", "valence_spin_splitting_meV": 0, "valence_spin_splitting_coefficient_α_eV_Å": 0, "conduction_spin_splitting_meV": 0, "conduction_spin_splitting_coefficient_α_eV_Å": 0}, "ground_state": {"method": "r²SCAN", "program": "dft", "energy_above_hull_meV_per_atom": 1, "magnetic_order": "none"}, "notes_on_the_results": {"notes": ["Without the coupling, the conduction edge at Γ has three levels within 108 meV. With it, the second pair of levels there lies 104 meV higher than the first, and the third 120 meV higher. The closest fit to one threefold level has a split-off energy of 27 meV. That doesn't count as a value, since unrelated levels can fit so small an energy by chance.", "Without the coupling, the valence edge isn't a threefold level that lies clear of the other bands, so it gets no split-off energy."]}, "run_times": {"this_property": ["r²SCAN+SOC single point with band energies (13 atoms, 48 k-points, with a search for the band edges over many further k-points): 11 s on 16 vCPUs (Intel Xeon)."]}}